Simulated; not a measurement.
{"formula": "C18H12O14Yb2", "space_group": "P-1", "property": "band gap", "method": {"name": "HSE06, without phonons or spin–orbit coupling", "program": "dft", "known_error": "We have no test on such magnets, and in our tests on 44 magnetic insulators of 3d metals HSE06 missed the measured gap by 0.7 eV on average."}, "notes": ["Spin–orbit coupling, which is left out, splits a partly filled f shell, and may change this gap markedly.", "Coordinates of k are in the reciprocal axes of the conventional cell.", "The remaining notes are on the crystal's structure and ground state.", "r²SCAN binds trivalent Yb too weakly, by about 0.6 eV for each Yb atom beyond its usual error, and divalent YbCl₂ by 0.4, in our tests against measurement. It also puts Yb's filled 4f levels too high, which narrows the gap of a compound of divalent Yb or closes it.", "r²SCAN+rVV10 can choose the wrong magnetic order, or give one to a crystal that really has none."], "caution": "The crystal's structure or ground state is in some doubt; see the notes after the results.", "values": {"band_gap_eV": 4.12, "gap_type": "direct", "valence_top_at": "zone-boundary point k = (0.5, −0.5, 0)", "conduction_bottom_at": "zone-boundary point k = (0.5, −0.5, 0)", "least_direct_gap_eV": 4.12, "band_gap_with_spin_orbit_eV": null}, "structure": {"cell": {"a": 6.992, "b": 7.47, "c": 10.1, "alpha": 74.52, "beta": 71.4, "gamma": 87.8}, "sites": [["Yb", "2i", 0.1882, 0.2837, 0.4862], ["H", "2i", 0.2306, 0.4157, 0.146], ["H", "2i", 0.1847, 0.8027, 0.093], ["H", "2i", 0.3399, 0.3925, 0.8936], ["H", "2i", 0.2793, 0.6625, 0.3357], ["H", "2i", 0.433, 0.8049, 0.8537], ["H", "2i", 0.496, 0.5868, 0.3352], ["C", "2i", 0.0621, 0.4892, 0.8571], ["C", "2i", 0.1229, 0.4646, 0.7087], ["C", "2i", 0.1298, 0.451, 0.0822], ["C", "2i", 0.1913, 0.4394, 0.9403], ["C", "2i", 0.2132, 0.9911, 0.2793], ["C", "2i", 0.3238, 0.8877, 0.052], ["C", "2i", 0.3608, 0.9981, 0.1339], ["C", "2i", 0.4182, 0.9296, 0.5593], ["C", "2i", 0.4622, 0.8889, 0.9184], ["O", "2i", 0.0267, 0.5343, 0.6217], ["O", "2i", 0.1138, 0.8378, 0.3508], ["O", "2i", 0.1986, 0.1324, 0.325], ["O", "2i", 0.2494, 0.9914, 0.6091], ["O", "2i", 0.2652, 0.3583, 0.672], ["O", "2i", 0.3608, 0.5525, 0.3372], ["O", "2i", 0.4699, 0.7656, 0.5955]], "relaxed_in": "r²SCAN+rVV10", "starting_structure": "a measured one from the Crystallography Open Database"}, "ground_state": {"method": "r²SCAN+rVV10", "program": "dft", "energy_above_hull_meV_per_atom": 132, "band_gap_eV": 0.76, "band_gap_with_spin_orbit_eV": 0.79, "magnetic_order": "antiferromagnetic", "kind_of_order_is_decided_in_this_method": false}, "notes_on_the_results": {"notes": ["HSE06 with spin–orbit coupling isn't set up here for magnets. The change that the coupling makes in r²SCAN+rVV10 would leave a gap of 4.16 eV, but what it does to this partly filled shell there needn't hold in HSE06.", "The remaining notes are on the crystal's structure and ground state.", "The magnetic order is undecided, since the lowest states are too close to rank with confidence.", "The gap depends on the order: in r²SCAN+rVV10 and on the same k-points, another state, with a net moment of 1.0 μB per formula unit, has a gap that is 0.06 eV narrower.", "A run with spin–orbit coupling can settle in several states, so it was started both afresh and from the saved density of a run without the coupling. The start from the density gives the values with the coupling, since it ended 21 meV per Yb atom below the fresh start, which had a gap of 0.77 eV. These starts can't rule out a still lower state. Each run that read the density was on the DFT code, and its time includes a repeat of the run that saved it."]}, "run_times": {"this_property": ["HSE06 single point with band energies (46 atoms, 18 k-points, bands at 9 k-points, spin-polarised): 54 min on 16 vCPUs (AMD EPYC)."]}}